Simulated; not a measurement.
{"formula": "YAg6F12", "space_group": "R-3", "property": "lattice thermal conductivity", "of": {"temperature_K": 300}, "method": {"name": "harmonic phonons by finite displacements in r²SCAN", "program": "Our DFT code for the forces and phonopy 4.13 for the interpolation, with our own scripts for the force constants and sums", "known_error": "In our tests of r²SCAN, 11 of 136 crystals with a measured structure had an imaginary mode, and in 7 crystals whose lowest mode was at 20i to 73i cm⁻¹, VASP's lay within 9 cm⁻¹ of it."}, "notes": ["The electrons are smeared by 0.15 eV, which weakens any anomaly that comes from the Fermi surface.", "The k-points can move a metal's low modes far: in our tests a denser mesh raised one by half in one metal, and made a large imaginary one real in another.", "The spectrum is that of this magnetic state, and weak moments that the real metal lacks could hide an instability.", "Wavevectors q are in the reciprocal axes of the conventional cell. After ≡ comes the shortest equivalent one.", "The remaining notes are on the crystal's structure and ground state.", "Without a U, r²SCAN can turn an insulating oxide or halide with moments into a metal.", "r²SCAN can give a metal moments that are too large, or that the real one lacks, and can choose the wrong order."], "structure": {"cell": {"a": 10.34, "c": 9.4}, "sites": [["Ag", "18f", 0.0383, 0.2513, 0.6462], ["Y", "3a", 0, 0, 0], ["F", "18f", 0.0103, 0.227, 0.3976], ["F", "18f", 0.0333, 0.1906, 0.8755]], "relaxed_in": "r²SCAN", "starting_structure": "a calculated one from the Alexandria database"}, "values": {"conductivity_W_per_m_K": null}, "ground_state": {"method": "r²SCAN", "program": "our DFT code", "energy_above_hull_meV_per_atom": 48, "magnetic_order": "ferromagnetic"}, "notes_on_the_results": {"notes": ["No conductivity was calculated, since the Boltzmann equation needs every phonon to be real.", "There are imaginary modes at 1 of the 4 wavevectors that were calculated. The lowest calculated mode is 21i cm⁻¹ at q = (0, 0, 3/2) ≡ (0, 1, 1/2). It has 73% of its kinetic energy on F and 26% on Ag. F moves furthest. So in r²SCAN the crystal would distort at 0 K, but that functional can invent such a mode in a magnetic metal. In our test it gave a stable ferromagnet (hcp Co) a mode of about 250i cm⁻¹ in two codes, where PBEsol has a real one at 266 cm⁻¹."]}, "run_times": {"this_property": ["Our DFT code, r²SCAN single point, 134 runs (spin-polarised): from 20 s (19 atoms, 160 k-points) to 6.5 min (38 atoms, 216 k-points) on 16 vCPUs (AMD EPYC), summing to 6.5 h.", "phonopy, phonon spectrum and thermal properties from given force constants (19 atoms): 2 s on 4 vCPUs (Intel Xeon).", "phonopy, phonon density of states from given force constants (19 atoms): 3 s on 4 vCPUs (Intel Xeon).", "Together these used 105 vCPU-hours."]}}